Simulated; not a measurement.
{"formula": "BaPd2S4", "space_group": "P2_1/m", "property": "refractive index and optical absorption", "method": {"name": "r²SCAN by independent particles, moved to HSE06's gap, without excitons, local fields, phonons or spin–orbit coupling", "program": "dft", "known_error": "In our tests on 54 crystals with direct gaps over 1.2 eV, it missed the refractive index measured below the gap by 3% on average, while Abbe numbers were about a quarter too high, and absorption near the edge was often only half the measured."}, "notes": ["The onsets share the error of HSE06's gap. In our tests on nine compounds of Pd, Pt or Ir without moments, none an oxide, fluoride or chloride, HSE06 missed the measured gap by 0.3 eV on average, either way.", "Coordinates of k are in the reciprocal axes of the conventional cell."], "caution": "Some of these results are doubtful; see the notes after them.", "structure": {"cell": {"a": 6.752, "b": 6.819, "c": 7.27, "beta": 110.03}, "sites": [["Ba", "2e", 0.2851, 0.25, 0.4945], ["Pd", "2a", 0, 0, 0], ["Pd", "2e", 0.5172, 0.25, 0.0109], ["S", "2e", 0.0264, 0.25, 0.7877], ["S", "2e", 0.7964, 0.25, 0.5096], ["S", "4f", 0.3676, 0.0047, 0.1443]], "relaxed_in": "r²SCAN", "starting_structure": "a calculated one from the Materials Project"}, "values": {"refractive_index_at_long_wavelengths": 2.9, "electronic_permittivity": 8.41, "refractive_index_at_589_nm": 3.62, "refractive_index_at_589_nm_by_polarisation": {"nearly perpendicular to the ab plane": 3.43, "along b": 3.55, "at 10° from a": 3.88}, "birefringence_at_long_wavelengths": 0.149, "birefringence_at_589_nm": 0.446, "abbe_number": null, "onset_of_direct_absorption_at_1_per_μm_eV": 2.06, "onset_above_band_gap_eV": 0.28, "onset_of_direct_absorption_at_10_per_μm_eV": 2.37, "direct_absorption_at_589_nm_per_μm": 1.7, "efficiency_of_an_ideal_solar_cell_0.5_μm_thick_by_direct_absorption_percent": 18.3}, "ground_state": {"method": "r²SCAN", "program": "dft", "energy_above_hull_meV_per_atom": 0, "magnetic_order": "none"}, "notes_on_the_results": {"notes": ["Every transition is moved up by 0.70 eV, which makes the least direct gap 2.00 eV, as in HSE06. The band gap in HSE06 is 1.78 eV, and without phonons nothing is absorbed between the two.", "The transition across r²SCAN's least direct gap, at a point near k = (0.47, 0, −0.42), is weak: its Kane energy 2|p|²/m is 0.08 eV, as a mean over polarisations. That is summed over the 2 transitions within about 0.03 eV of the lowest. The first transition at that point whose mean Kane energy is 1 eV or more lies 0.46 eV higher.", "Some polarisation reaches 1 per μm at 2.01 eV, and at 2.17 eV all of them do, a spread of 0.16 eV.", "Up to 9 eV, the mean ε₂, smoothed, has peaks of 12 at 3.0 eV and 7.0 at 6.4 eV.", "Light of 589 nm lies above the direct gap, so the index there is the real part of a complex one, which we haven't tested and which can change fast with the wavelength. The mean index rises by 0.7675 from 656 to 486 nm, for an Abbe number of 3.4, which doesn't count, since the crystal absorbs at or near those wavelengths.", "Sunlight (AM1.5G) offers 20.1 mA/cm² above the band gap of 1.78 eV, of which a film 500 nm thick on a mirror, with no reflection at its front, absorbs 13.5. With only the radiative loss of a perfect absorber with that gap, a film's efficiency would be 18.3%.", "The remaining notes are on the crystal's structure and ground state.", "At its size, the gap in r²SCAN is typically 20 to 40% too narrow, by our tests, and can be under half the real one."]}, "run_times": {"this_property": ["HSE06 single point with band energies (14 atoms, 48 k-points, bands at 3 k-points): 2.2 min on 16 vCPUs (Intel Xeon).", "r²SCAN single point with independent-particle optics, 2 runs (14 atoms, 48 k-points): 17 s (1 k-point for the optics, 51 empty bands) and 7.7 min (89 empty bands) on 4 vCPUs (AMD EPYC).", "Together these used 67 vCPU-minutes."]}}